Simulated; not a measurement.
{"formula": "C8H18BrNO2SZn", "space_group": "P-1", "property": "relaxed structure and formation energy", "method": {"name": "r²SCAN+rVV10", "program": "dft", "known_error": "On molecular and organic crystals with hydrogen in our tests, none with a Hubbard U, it put 14 formation energies 0.1 eV per atom below their measured enthalpies, and made volumes 5% too small, on average. Its competing phases and elements may have used any of our builds. Put on one zero, their energies agreed within 0.13 meV per atom in nine of ten, but about one magnetic run in fifty ended in another state."}, "notes": ["The hull is built from a list of measured and predicted phases of these elements, in the same method. Most of those were relaxed by a learned potential and then loosely by DFT, which in a few left the potential's cell as it was.", "The formation energy leaves out zero-point energy, which matters with so much hydrogen.", "The cohesive energy is relative to free atoms, and not to free molecules.", "An organic compound can lie far above the hull and still keep, since its bonds change only over high barriers.", "The groups are judged by their atoms' distances, and leave out bonds to metals.", "A label such as H1 counts that element's sites, in the structure's order.", "Our list of phases has no other structure of this formula, so none was compared.", "In a crystal of molecules, the gap in r²SCAN+rVV10 was typically 35 to 45% narrower than by G₀W₀ in our tests."], "structure": {"cell": {"a": 7.856, "b": 9.577, "c": 9.791, "alpha": 104.14, "beta": 97.7, "gamma": 106.46}, "sites": [["N", "2i", 0.1247, 0.3337, 0.1977], ["H", "2i", 0.0344, 0.895, 0.8582], ["H", "2i", 0.0564, 0.1663, 0.0024], ["H", "2i", 0.1596, 0.6878, 0.0139], ["H", "2i", 0.177, 0.0598, 0.3544], ["H", "2i", 0.2055, 0.4241, 0.0367], ["H", "2i", 0.2504, 0.7483, 0.8734], ["H", "2i", 0.2423, 0.4863, 0.5506], ["H", "2i", 0.2763, 0.8833, 0.0424], ["H", "2i", 0.2581, 0.2332, 0.4988], ["H", "2i", 0.306, 0.5454, 0.2121], ["H", "2i", 0.3714, 0.5431, 0.4242], ["H", "2i", 0.3881, 0.2543, 0.071], ["H", "2i", 0.4176, 0.1416, 0.4353], ["H", "2i", 0.4013, 0.2482, 0.7648], ["H", "2i", 0.4252, 0.0839, 0.8099], ["H", "2i", 0.4454, 0.8438, 0.3107], ["H", "2i", 0.4908, 0.3735, 0.2493], ["H", "2i", 0.4657, 0.5574, 0.8981], ["Zn", "2i", 0.126, 0.6728, 0.4599], ["C", "2i", 0.0078, 0.8027, 0.9078], ["C", "2i", 0.1088, 0.3695, 0.3357], ["C", "2i", 0.1847, 0.7784, 0.9623], ["C", "2i", 0.2354, 0.505, 0.4446], ["C", "2i", 0.2665, 0.4274, 0.1451], ["C", "2i", 0.2802, 0.1258, 0.4528], ["C", "2i", 0.4294, 0.3714, 0.1416], ["C", "2i", 0.4275, 0.1411, 0.7263], ["O", "2i", 0.0255, 0.719, 0.6335], ["O", "2i", 0.311, 0.8831, 0.5211], ["S", "2i", 0.2445, 0.0182, 0.578], ["Br", "2i", 0.0709, 0.3167, 0.7452]], "relaxed_in": "r²SCAN+rVV10", "before_relaxation": {"source": "a measured one from the Crystallography Open Database", "space_group": "P-1", "cell": {"a": 8.044, "b": 9.689, "c": 9.938, "alpha": 103.45, "beta": 99.18, "gamma": 106.34}, "sites": [["N", "2i", 0.1191, 0.3327, 0.2031], ["H", "2i", 0.0381, 0.884, 0.8519], ["H", "2i", 0.041, 0.1623, 0.0211], ["H", "2i", 0.1603, 0.7054, 0.0091], ["H", "2i", 0.1963, 0.0701, 0.3636], ["H", "2i", 0.2019, 0.4202, 0.0504], ["H", "2i", 0.2384, 0.7495, 0.8808], ["H", "2i", 0.2537, 0.4901, 0.5388], ["H", "2i", 0.2669, 0.8773, 0.0255], ["H", "2i", 0.2701, 0.2212, 0.4941], ["H", "2i", 0.2923, 0.5313, 0.2083], ["H", "2i", 0.3435, 0.5387, 0.4165], ["H", "2i", 0.3797, 0.269, 0.0958], ["H", "2i", 0.4042, 0.1379, 0.4417], ["H", "2i", 0.4071, 0.2279, 0.7627], ["H", "2i", 0.4311, 0.0814, 0.7997], ["H", "2i", 0.4622, 0.8496, 0.3053], ["H", "2i", 0.4755, 0.388, 0.2494], ["H", "2i", 0.4997, 0.5639, 0.8916], ["Zn", "2i", 0.1188, 0.6736, 0.4577], ["C", "2i", 0.0118, 0.8037, 0.8992], ["C", "2i", 0.1057, 0.3707, 0.3391], ["C", "2i", 0.1845, 0.7821, 0.9589], ["C", "2i", 0.2291, 0.5082, 0.4447], ["C", "2i", 0.2547, 0.4253, 0.1492], ["C", "2i", 0.2831, 0.1232, 0.4554], ["C", "2i", 0.4168, 0.3752, 0.1508], ["C", "2i", 0.4256, 0.1319, 0.7252], ["O", "2i", 0.0227, 0.7171, 0.6289], ["O", "2i", 0.3056, 0.8804, 0.5207], ["S", "2i", 0.2446, 0.0151, 0.5764], ["Br", "2i", 0.0791, 0.3154, 0.7449]]}}, "values": {"formation_energy_eV_per_atom": -0.308, "energy_above_hull_meV_per_atom": 166, "cohesive_energy_eV_per_atom": 4.07, "band_gap_eV": 4.6, "gap_is_direct": false, "least_direct_gap_eV": 4.62, "density_g_per_cm3": 1.68, "volume_Å3_per_atom": 10.44, "magnetic_order": "none", "covalent_groups_of_non_metals_per_formula_unit": {"C6H12NO": 1, "C2H6OS": 1}, "dimensions_of_bonding": 0, "is_polar": false, "nearest_neighbours_Å": {"H–C": 1.09, "C–O": 1.27, "N–C": 1.34, "O–S": 1.54, "Zn–O": 1.97, "Zn–Br": 2.41}, "neighbours": {"N": "3 C (1 at 1.34 and 2 at 1.46 Å)", "H1, H2, H3, H4, H5, H6, H7, H8, H9, H10, H11, H12, H13, H14, H15, H16, H17 and H18": "1 C at 1.09 Å", "Zn": "2 O at 1.97 and 2.01 Å, 1 C at 2.01 Å and 1 Br at 2.41 Å [ZnO₂CBr, with angles of 92 to 121°]", "C1 and C5": "2 H at 1.09 Å (107 to 108° apart), 1 N at 1.46 Å and 1 C at 1.52 Å (N–C–C 112 to 113°)", "C2": "1 O at 1.27 Å, 1 N at 1.34 Å and 1 C at 1.46 Å", "C3 and C7": "3 H at 1.09 Å and 1 C at 1.52 Å", "C4": "2 H at 1.09 Å (110° apart), 1 C at 1.46 Å and 1 Zn at 2.01 Å (C–C–Zn 108°)", "C6 and C8": "3 H at 1.09 Å and 1 S at 1.79 Å", "O1": "1 C at 1.27 Å and 1 Zn at 1.97 Å (C–O–Zn 127°)", "O2": "1 S at 1.54 Å and 1 Zn at 2.01 Å (S–O–Zn 117°)", "S": "1 O at 1.54 Å and 2 C at 1.79 Å", "Br": "1 Zn at 2.41 Å"}, "shortest_distances_of_other_pairs_Å": {"Zn–Zn": 3.67}, "lowest_mixture_of_other_formulas": [{"formula": "CH4", "space_group": "I-43m", "share_of_atoms": 0.391, "formation_energy_eV_per_atom": -0.258, "structure_is_from": "the Materials Project"}, {"formula": "H2O", "space_group": "R-3", "share_of_atoms": 0.188, "formation_energy_eV_per_atom": -1.067, "structure_is_from": "the Materials Project"}, {"formula": "NH4Br", "space_group": "P-43m", "share_of_atoms": 0.188, "formation_energy_eV_per_atom": -0.6, "structure_is_from": "the Materials Project"}, {"formula": "C", "share_of_atoms": 0.172}, {"formula": "ZnS", "space_group": "F-43m", "share_of_atoms": 0.062, "formation_energy_eV_per_atom": -0.973, "structure_is_from": "the Materials Project"}], "energy_above_that_mixture_meV_per_atom": 166}, "measured": ["Measured at 147 K: a = 8.044 Å, b = 9.689 Å, c = 9.938 Å, α = 103.45°, β = 99.18° and γ = 106.34° (Greco et al., Organometallics, 2008; COD 4071268). The relaxed volume is 4.7% smaller. In the measured cell, the relaxed fractional coordinates put every atom but H within 0.16 Å of its measured place, and every H within 0.29 Å. A measured place of H is often rough, above all where it was found with X-rays, which hardly see H and put it too near the atom that it is bonded to."], "notes_on_the_results": {"notes": ["DFT reaches this structure both by itself and after a learned potential has taken the relaxation's first steps. No distortion of lower symmetry was looked for, except any that an order of spins or orbitals brings, so the crystal may be unstable against one.", "The strongest bonds, judged by their lengths, form separate Zn₂C₁₆O₄N₂H₃₆S₂Br₂ groups, and the shortest contact between those is H–O at 2.21 Å. Between atoms other than H it is C–O at 3.21 Å.", "The formation energy is relative to N₂ molecules, H₂ molecules, hcp Zn, graphite, O₂ molecules, orthorhombic S₈ and solid Br₂.", "No moments survive from a start with parallel spins.", "The band gap is indirect, from Γ to a point near k = (−0.22, 0.02, 0.09). At their nearest, the two edges' k-points lie 0.18 Å⁻¹ apart. The least direct gap lies at a point near k = (0.12, 0, 0). Here k is in the reciprocal axes of the conventional cell."]}, "run_times": {"relaxation_and_ground_state": ["The learned potential PET-MAD, first guess at the structure, which DFT may not use (64 atoms): 38 s on 4 vCPUs (Intel Xeon).", "r²SCAN+rVV10 single point, 2 runs (64 atoms, spin-polarised): 14 s (12 k-points) and 18 s (18 k-points) on 16 vCPUs (AMD EPYC).", "r²SCAN+rVV10 relaxation, 4 runs (64 atoms): from 29 s (12 k-points, 11 steps) to 47 s (18 k-points, 13 steps) on 16 vCPUs (AMD EPYC), summing to 2.6 min.", "r²SCAN+rVV10 single point with band energies, 3 runs (64 atoms, 18 k-points): from 18 s (bands at 45 k-points) to 26 s (bands at 79 k-points) on 16 vCPUs, summing to 65 s.", "Together these used 70 vCPU-minutes."]}}